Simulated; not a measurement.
{"formula": "Li3ErAs2", "space_group": "P-3m1", "property": "electric field gradients and quadrupole couplings", "method": {"name": "r²SCAN", "program": "our DFT code", "known_error": "In our tests on 74 crystals, 83 quadrupole couplings of various elements lay typically 10% from the measured ones, and within 25% four times in five, though small ones can be far off."}, "notes": ["The gradients are for atoms at rest. Vzz is the tensor's principal value of largest size. A coupling is the size of eQVzz/h, for the isotope's tabulated quadrupole moment Q (Stone, IAEA, INDC(NDS)-0833, 2021). A site's number counts its element's sites in the structure's order.", "Any hyperfine field from the 4f moments of Er is left out.", "The remaining notes are on the crystal's structure and ground state.", "Er is calculated as trivalent, with its 4f electrons held in the core, so their moment and levels are left out. Its PAW file is pslibrary's, regenerated with an added f projector that was set by agreement with VASP."], "caution": "The crystal's structure or ground state is in some doubt; see the notes after the results.", "structure": {"cell": {"a": 4.197, "c": 6.725}, "sites": [["Li", "1a", 0, 0, 0], ["Li", "2d", "1/3", "2/3", 0.1481], ["Er", "1b", 0, 0, 0.5], ["As", "2d", "1/3", "2/3", 0.7484]], "relaxed_in": "r²SCAN", "starting_structure": "a calculated one, made by putting other elements into a structure from the Materials Project or the Crystallography Open Database and relaxing it with the learned potential PET-OMat"}, "values": {"sites": {"Li1": {"Vzz_1e21_V_per_m2": -0.037, "asymmetry": 0.0, "isotope": "7Li", "quadrupole_coupling_size_MHz": 0.036, "highest_NQR_line_MHz": 0.018}, "Li2": {"Vzz_1e21_V_per_m2": 0.022, "asymmetry": 0.0, "isotope": "7Li", "quadrupole_coupling_size_MHz": 0.021, "highest_NQR_line_MHz": 0.011}, "Er": {"Vzz_1e21_V_per_m2": null}, "As": {"Vzz_1e21_V_per_m2": 0.78, "asymmetry": 0.0, "Vzz_axis": "along c (towards a neighbouring Li)", "isotope": "75As", "quadrupole_coupling_size_MHz": 5.84, "highest_NQR_line_MHz": 2.92}}}, "ground_state": {"method": "r²SCAN", "program": "our DFT code", "energy_above_hull_meV_per_atom": 0, "magnetic_order_without_4f_moments": "none"}, "notes_on_the_results": {"notes": ["In 10²¹ V/m², Vzz comes out as −2.47 (asymmetry 0.00) at Er. That isn't given as a value, since the 4f electrons are frozen as a round shell, which leaves out their own gradient.", "By Löwdin's projections, As's p orbital along the axis of Vzz holds 1.51 electrons, and the two across it 1.51 each on average. These counts move charge from anions to cations, so they compare only between sites with like neighbours, and to about 0.03 electron. In our tests an imbalance of under 0.2 electron followed the gradient poorly.", "The remaining notes are on the crystal's structure and ground state.", "In r²SCAN, a gap as narrow as this crystal's is often half the real one, or less."]}, "run_times": {"this_property": ["Our DFT code, r²SCAN single point with electric field gradients (6 atoms, 450 k-points): 11 s on 4 vCPUs (Intel Xeon).", "Our DFT code, r²SCAN single point (6 atoms, 450 k-points): 12 s on 4 vCPUs (Intel Xeon).", "Together these used 92 vCPU-seconds."]}}